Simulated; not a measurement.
{"step": "MoO2(NH2)* → MoO(NH)(OH)*", "face": "β-Mo₂N(001)", "about": "Part of a network of reactions for the thermal atomic layer deposition of Mo2N on itself. The slab was cut from the crystal at rev-vdW-DF2's lattice (a = 4.244, c = 7.987 Å), and is 10.3 Å thick, with its lowest 67% of atoms held and Mo and N outermost. In rev-vdW-DF2 it had the lowest surface energy of 12 endings with the film's own formula, of 8 low-index faces that aren't polar, each in its smallest cell. In rev-vdW-DF2's tests of this slab with Cl, CO and an adatom, a finer k-mesh than the energies' moved an energy of adsorption by up to 0.03 eV (1.3%), a wider cell (where the site was the same) by 0.01 eV (0.4%), and more held layers by 0.01 eV (0.6%), where the percentages are of those energies' mean size. In rev-vdW-DF2 3.5% of the bulk crystal's phonon modes are imaginary, down to 125i cm⁻¹, so it may distort, though this slab didn't. By that functional's static energies this ending would take up more N wherever the film is stable, so a lone fragment here binds to a face that would probably be partly covered. Vibrations are taken on a rigid slab, so by the reduced mass the stretch of a bond to one of its N, other than H's, can be a quarter or more too low. The film is taken to be this form of the crystal, though it may grow in another, or be amorphous.", "method": "Plane-wave PAW DFT in our DFT code. rev-vdW-DF2 made the structures and vibrations, from starts that learned potentials proposed, and r²SCAN+rVV10, optB88-vdW and RPBE are single points on those structures. optB88-vdW is close kin to rev-vdW-DF2, so their agreement shows little, and RPBE has no dispersion, so it binds large fragments too weakly. A star marks what is adsorbed. Each fragment is alone in its cell on a clean face, where a film that grows is crowded and rough. Energies are electronic, with no zero-point energy unless they say so. The slab is Mo72N36, with its lowest 72 atoms held, in a cell of 1.08 nm² by 27.5 Å, with a dipole correction. Its k-mesh is 2×2 shifted for structures and 3×3 shifted for energies, which are extrapolated from a Gaussian smearing of 0.2 eV. Each energy had a search for lower electronic states. rev-vdW-DF2's also tested for a magnet, and the other methods have spin only where it found one. Wavenumbers are with the slab held still, so by the reduced mass the stretch of a bond to one of its atoms is too low, by up to about half where that atom is much the lighter. Reactants and products are each at their lowest found, and apart, from runs that aren't among those timed here. Atoms count as bonded within 1.22 times the sum of their covalent radii plus 0.1 Å, and hollows of different stacking aren't told apart.", "search": "The learned potential PET-MAD began 18 scans and 40 guesses with the bonds half made, and refined the lowest, which it also tried at 24 other places. Another learned potential climbed from 32 copies of the lowest tops. DFT tried 3 of the lowest paths, and a lower one may exist. Moves between sites and conformers are taken to be faster than the step. One calculator jumped between all these structures, which is the likely cause of any warning on its trajectory's energy.", "known_errors": ["Against 15 barriers of small molecules on Ru, Rh, Ir and NiAl, derived from measurements (three are those of functionals that match molecular beams, one of them RPBE), the mean absolute error was 0.41 eV (46% of the mean size) in rev-vdW-DF2, 0.50 (55%) in r²SCAN+rVV10, 0.35 (39%) in optB88-vdW and 0.16 (18%) in RPBE. On average rev-vdW-DF2 put the 7 from the gas 0.56 eV (77%) too low, the 5 splittings on the surface 0.29 eV (31%) too low and the 3 recombinations 0.28 eV (22%) too high. In rev-vdW-DF2, 29 differences between them of over 0.2 eV (0.87 on average) were 58% off, and 86% had the right sign. So rev-vdW-DF2 missed our pass mark (0.2 eV and 25%, with differences under 50% off and 85% right in sign). RPBE met it. Trends between faces are barely tested. No measured case had a halogen, a precursor or a large ligand, or was on Mo or a silicide.", "In all 26 whole reactions that were checked against tabulated enthalpies (of metal halides, carbonyls and RuO₄), all four methods put the way from the gaseous precursor to the film too far uphill, by a mean 1.6 to 1.9 eV a molecule (47% to 57% of the mean size). Their spread doesn't show this error, and how it's shared among the steps is unknown.", "A random 162 steps were searched again on PET-MAD alone, about three times as hard and from another seed. In rev-vdW-DF2 its top was over 0.1 eV lower (about 14% of a typical barrier) in 24, and that much higher in 11. Only 10 of the lower ones were converged saddles that lead to the products, and those were at most 0.5 eV lower.", "As a test of the program alone, VASP made r²SCAN+rVV10 single points on the same structures for 1099 steps of smaller fragments without spin. Its barriers differed from our DFT code's by a mean 0.004 eV (0.6% of their mean size), and by at most 0.03."], "outcome": "The top is a saddle that was converged on DFT's forces, with a negative curvature along its mode. DFT relaxations from its two sides gave the structures before and after it. Those could stop at 0.05 eV/Å, so either may be a shelf and no true minimum.", "top_above_the_reactants_eV": {"rev-vdW-DF2": 1.54, "r²SCAN+rVV10": 1.58, "optB88-vdW": 1.58, "RPBE": 1.63, "range": "0.09 eV, 6% of their mean size (0.04 eV without RPBE)"}, "reaction_energy_eV": {"rev-vdW-DF2": 0.7, "r²SCAN+rVV10": 0.71, "optB88-vdW": 0.71, "RPBE": 0.74, "range": "0.04 eV, 6% of their mean size (0.01 eV without RPBE)", "signs": "agree"}, "rates": {"about": "By transition-state theory, at kT/h over the highest in free energy of the top and the two sides, with no tunnelling, diffusion or count of equivalent paths. Where two fragments meet, a constant is per site, and is to be multiplied by both coverages. The adsorbate's atoms vibrate harmonically on a rigid slab, with imaginary modes and those under 50 cm⁻¹ raised to that, which understates the entropy of what is loosely bound.", "°C": [200, 300, 400], "forward": {"rev-vdW-DF2_zero_point_change_to_the_top_eV": -0.16, "rev-vdW-DF2_prefactor_over_the_top_at_300_°C_per_s": "6.7e+12", "log10_rate_constant_per_s": {"rev-vdW-DF2": [-1.9, 0.7, 2.5], "r²SCAN+rVV10": [-2.4, 0.3, 2.2], "optB88-vdW": [-2.4, 0.3, 2.2], "RPBE": [-2.9, -0.1, 1.9], "range": [1.0, 0.8, 0.6], "range_without_RPBE": [0.5, 0.4, 0.3]}}, "backward": {"rev-vdW-DF2_zero_point_change_to_the_top_eV": -0.1, "rev-vdW-DF2_prefactor_over_the_top_at_300_°C_per_s": "3.5e+12", "log10_rate_constant_per_s": {"rev-vdW-DF2": [4.7, 6.1, 7.0], "r²SCAN+rVV10": [4.3, 5.7, 6.8], "optB88-vdW": [4.4, 5.8, 6.8], "RPBE": [4.2, 5.6, 6.7], "range": [0.5, 0.5, 0.3], "range_without_RPBE": [0.4, 0.4, 0.2]}}}, "in_rev-vdW-DF2": {"apart": {"MoO2(NH2)*": "Mo to 4 Mo; N to 1 Mo; O to 1 Mo (×2)", "MoO(NH)(OH)*": "Mo to 4 Mo; N to 1 Mo; O to 1 Mo (×2)"}, "along_the_path": {"before": {"eV_against_the_top_on_the_structures_mesh": -1.25, "parting_N2–H3_Å": 1.02, "forming_H3–O5_Å": 2.68, "bonded": "Mo to 4 Mo; N to 1 Mo; O to 1 Mo (×2)"}, "top": {"eV_against_the_top_on_the_structures_mesh": 0.0, "parting_N2–H3_Å": 1.35, "forming_H3–O5_Å": 1.21, "bonded": "Mo to 4 Mo; N to 1 Mo; O to 1 Mo (×2)"}, "after": {"eV_against_the_top_on_the_structures_mesh": -0.84, "parting_N2–H3_Å": 3.03, "forming_H3–O5_Å": 0.97, "bonded": "Mo to 4 Mo; N to 1 Mo; O to 1 Mo (×2)"}}, "at_the_top": {"bonds_to_the_slab_Å": {"Mo1–Mo(s)": [2.63, 2.63, 2.83, 2.85], "N2–Mo(s)": [2.03], "O5–Mo(s)": [2.0], "O6–Mo(s)": [2.07]}, "own_bonds_Å": {"Mo1–N2": 2.1, "Mo1–H3": 2.15, "N2–H3": 1.35, "N2–H4": 1.03, "Mo1–O5": 2.11, "H3–O5": 1.21, "Mo1–O6": 1.82}, "bader_charge_e": -1.2, "bader_charges_e": {"Mo1": 1.2, "N2": -1.21, "H3": 0.53, "H4": 0.36, "O5": -1.11, "O6": -0.97}, "work_function_eV": {"clean": 4.15, "with_it": 4.34}, "d_band_centre_of_the_bonded_atoms_when_clean_eV": -0.3, "largest_move_of_a_slab_atom_Å": 0.16, "wavenumbers_cm-1": "1529i 112 125 187 199 225 313 379 386 510 546 607 648 735 769 1273 1559 3361", "structure_Å": "Mo1 0.00 0.00 1.59; N2 -1.13 -1.75 1.82; H3 0.15 -2.10 2.05; H4 -1.88 -1.65 2.51; O5 1.26 -1.67 1.85; O6 -1.28 1.27 1.86; Mo(s) 1.46 1.20 -0.25; Mo(s) -1.44 -1.70 -0.19; Mo(s) 1.48 -1.67 -0.14; Mo(s) -1.47 1.24 -0.20"}}, "run_times": ["a search for a fragment's poses with the learned potential PET-MAD (114 atoms): 975 s on 16 vCPUs (AMD EPYC).", "a search for a step's saddles with the learned potential PET-MAD (114 atoms): 1,549 s on 16 vCPUs (AMD EPYC).", "rev-vdW-DF2 search for a saddle and its ends in our DFT code, with the learned potential PET-MAD choosing the steps (114 atoms): 4,562 s on 16 vCPUs (Intel Xeon).", "rev-vdW-DF2 relaxation of a slab in our DFT code (108 atoms): 56 s on 16 vCPUs (AMD EPYC).", "rev-vdW-DF2 single point on a slab in our DFT code, with a search for lower electronic states, 3 runs (108 to 114 atoms): 31 to 2,345 s each on 16 vCPUs (AMD EPYC, Intel Xeon).", "r²SCAN+rVV10 single point on a slab in our DFT code, with a search for lower electronic states, 2 runs (108 to 114 atoms): 227 to 241 s each on 16 vCPUs (AMD EPYC).", "optB88-vdW single point on a slab in our DFT code, with a search for lower electronic states, 2 runs (108 to 114 atoms): 95 to 115 s each on 16 vCPUs (Intel Xeon).", "RPBE single point on a slab in our DFT code, with a search for lower electronic states, 2 runs (108 to 114 atoms): 122 to 274 s each on 16 vCPUs (Intel Xeon).", "searches for saddles and their ends with a learned potential, and not DFT (114 atoms): 19 s on one shared H100.", "rev-vdW-DF2 force constants of an adsorbate by finite differences in our DFT code (114 atoms): 635 s on 16 vCPUs (AMD EPYC)."]}